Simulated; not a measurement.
{"formula": "SrNbO2N", "space_group": "Ima2", "property": "band gap", "method": {"name": "HSE06, without phonons or spin–orbit coupling, but for the values that name the coupling", "program": "dft", "known_error": "In our tests on 25 oxides of early transition metals to which it gave 2 to 4 eV, HSE06 missed the measured gap, mostly an edge of absorption, by 0.4 eV on average, and was usually too wide."}, "notes": ["HSE06's band edges were sought on its k-mesh, at points where the ground state's bands lie at or near their edges, and where its own levels pointed to a narrower gap. So a place that symmetry doesn't fix is usually taken from those bands, and is only rough.", "Coordinates of k are in the reciprocal axes of the conventional cell."], "structure": {"cell": {"a": 7.995, "b": 5.768, "c": 5.832}, "sites": [["Sr", "4a", 0, 0, 0], ["Nb", "4b", 0.25, 0.0134, 0.5003], ["O", "4a", 0, 0, 0.4517], ["O", "4b", 0.25, 0.7204, 0.6688], ["N", "4b", 0.25, 0.2218, 0.7397]], "relaxed_in": "r²SCAN", "starting_structure": "a calculated one from the Open Quantum Materials Database"}, "values": {"band_gap_eV": 2.62, "gap_type": "indirect, but nearly direct", "valence_top_at": "near k = (0.05, 0.14, 0)", "conduction_bottom_at": "Γ", "least_direct_gap_eV": 2.63, "least_direct_gap_at": "Γ", "band_gap_with_spin_orbit_eV": 2.61}, "measured": ["Measured on SrNbO2N (alloy, I4/mcm): band gap 1.9 eV (optical absorption edge).", "Measured on SrNbO2N (perovskite, I4/mcm): band gap 1.8 eV (powder, UV-vis diffuse reflectance spectroscopy).", "Measured on SrNbO2N (phase not stated): band gap 1.8 eV.", "Measured on SrNbO2N (perovskite): optical gap 1.8 eV (powder, approximate value)."], "ground_state": {"method": "r²SCAN", "program": "dft", "energy_above_hull_meV_per_atom": 0, "band_gap_eV": 1.89, "magnetic_order": "none"}, "notes_on_the_results": {"notes": ["At their nearest, the two edges' k-points lie 0.16 Å⁻¹ apart.", "The gap with spin–orbit coupling is HSE06's, less the 0.01 eV that the coupling takes from the gap in r²SCAN on this structure."]}, "run_times": {"this_property": ["HSE06 single point with band energies (10 atoms, 4×4×4 k-mesh, bands at 1 k-point): 18 s on 16 vCPUs (AMD EPYC).", "r²SCAN+SOC single point with band energies (10 atoms, 4×4×4 k-mesh, with a search for the band edges over many further k-points): 22 s on 16 vCPUs (AMD EPYC).", "Together these used 11 vCPU-minutes.", "Of these, the runs added for a study of the band edges with spin–orbit coupling (methods run: r²SCAN+SOC) used 5.9 vCPU-minutes.", "A calculation may also rest on runs that weren't added for it."]}}